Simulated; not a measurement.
{"formula": "Nb2O2(SO4)3", "space_group": "Pna2_1", "property": "band gap", "method": {"name": "HSE06, without phonons or spin–orbit coupling, but for the values that name the coupling", "program": "dft"}, "notes": ["HSE06's band edges were sought on its k-mesh, at points where the ground state's bands lie at or near their edges, and where its own levels pointed to a narrower gap. So a place that symmetry doesn't fix is usually taken from those bands, and is only rough.", "Coordinates of k are in the reciprocal axes of the conventional cell."], "values": {"band_gap_eV": 4.75, "gap_type": "indirect, but nearly direct", "valence_top_at": "zone-boundary point k = (0, 0, 0.5)", "conduction_bottom_at": "near k = (0.39, 0.06, 0.04)", "least_direct_gap_eV": 4.78, "least_direct_gap_at": "near k = (0.33, 0, 0.42)", "band_gap_with_spin_orbit_eV": 4.74}, "structure": {"cell": {"a": 9.964, "b": 11.889, "c": 8.686}, "sites": [["Nb", "4a", 0.0646, 0.1242, 0], ["Nb", "4a", 0.1193, 0.6205, 0.0459], ["S", "4a", 0.0542, 0.1392, 0.4323], ["S", "4a", 0.1675, 0.496, 0.6546], ["S", "4a", 0.2413, 0.3562, 0.1101], ["O", "4a", 0.0074, 0.0389, 0.5185], ["O", "4a", 0.0386, 0.7667, 0.9661], ["O", "4a", 0.0533, 0.4615, 0.5463], ["O", "4a", 0.0581, 0.1161, 0.2694], ["O", "4a", 0.0691, 0.1312, 0.8069], ["O", "4a", 0.1141, 0.5739, 0.7689], ["O", "4a", 0.1234, 0.6497, 0.2348], ["O", "4a", 0.1282, 0.8218, 0.5386], ["O", "4a", 0.137, 0.281, 0.0421], ["O", "4a", 0.1869, 0.1733, 0.4917], ["O", "4a", 0.2121, 0.4693, 0.0445], ["O", "4a", 0.2368, 0.3996, 0.7109], ["O", "4a", 0.2425, 0.3546, 0.2736], ["O", "4a", 0.2459, 0.0627, 0.0427]], "relaxed_in": "r²SCAN", "starting_structure": "a measured one from the Crystallography Open Database"}, "ground_state": {"method": "r²SCAN", "program": "dft", "energy_above_hull_meV_per_atom": 0, "band_gap_eV": 3.54, "magnetic_order": "none"}, "notes_on_the_results": {"notes": ["The gap with spin–orbit coupling is HSE06's, less the 0.01 eV that the coupling takes from the gap in r²SCAN on this structure."], "on_the_method": {"known_error": "In our tests on 35 oxides of early transition metals to which it gave over 4 eV, HSE06's gap was always wider than the measured one, mostly an edge of absorption, by 1.0 eV on average."}}, "run_times": {"this_property": ["HSE06 single point with band energies (76 atoms, 4 k-points, bands at 6 k-points): 1.9 min on 32 vCPUs (AMD EPYC).", "r²SCAN+SOC single point with band energies (76 atoms, 12 k-points, with a search for the band edges over many further k-points): 15 min on 16 vCPUs (AMD EPYC).", "Together these used 5.0 vCPU-hours.", "Of these, the runs added for a study of the band edges with spin–orbit coupling (methods run: r²SCAN+SOC) used 4.0 vCPU-hours.", "A calculation may also rest on runs that weren't added for it."]}}